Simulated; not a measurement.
{"property": "core-level binding energies and their shifts (XPS)", "surface": "hydroxylated hexagonal La₂O₃(0001), with 10.0 OH per nm²", "species": "What this step leaves on the surface.", "step": "Surface group's replacement, on hydroxylated hexagonal La₂O₃(0001), with 10.0 OH per nm²: MeSO₃H replaces a surface OH with O₃SMe, releasing H₂O", "equation": "OH* + MeSO₃H → O₃SMe* + H₂O", "notation": "A star marks what is bound to the surface.", "molecules": ["MeSO₃H, methanesulfonic acid", "H₂O, water"], "structure_from": "r²SCAN+rVV10 in our DFT code relaxed it, after a search with a learned potential. In that functional the step's energy is -1.76 eV, where a negative one is downhill. That doesn't show that the step occurs, and the product may have lower forms.", "series": ["Core levels after a step on several surfaces: MeSO₃H replaces a surface OH with O₃SMe, releasing H₂O, changing the surface", "Core levels after a step on hydroxylated hexagonal La₂O₃(0001), with 10.0 OH per nm²: HY replaces a surface OH with Y, releasing H₂O, changing the molecule HY"], "slab": "The slab was cut from the bulk crystal, with 2 layers of five planes, of which the lowest is held. Water was split on it, at places that were sought with the learned potential PET-MAD and ranked in r²SCAN+rVV10. Its top layer is an oxyhydroxide, with one OH in twelve buried. Its back is bare and relaxed. Here its cell has 62 O, 36 La, 14 H, C and S in all, on 1.20 nm², which makes 0.83 of the added species per nm². The ending has many forms. This is the lowest that a search found in this cell, and an adsorbate may bring about a lower one. The clean face is metastable, as a rearranged form of a slab of 108 atoms lies about 0.2 eV lower in r²SCAN+rVV10.", "definition": "A binding energy is the energy that takes one electron out of that atom's core shell, with the other electrons relaxed and the nuclei held, as in the main line of an X-ray photoelectron spectrum (XPS). It counts from the clean face's vacuum level, with the substrate's own lines held where they are on the clean face, as spectra are aligned in practice. A measured spectrum counts from the sample's Fermi level, and so lies several eV lower, so it's the distances between the lines here, the substrate's included, that compare with one. A shift is this line less the other, so that a positive one is a higher binding energy. Its initial-state part is the change in the depth of the shell's Kohn–Sham level without a hole, and its final-state part is the rest, which is negative where the hole is better screened. Satellites, multiplets and vibrations are left out.", "method": "Plane-wave PAW DFT in VASP 6.6.1, in r²SCAN, HSE06 and PBEsol, all on that one structure, with a cutoff of 450 eV, real-space projectors, Gaussian smearing of 0.05 eV, the Γ point, and the Coulomb kernel cut off across the vacuum. The PAW files are O, La, H, C and S_GW. Each energy is the difference of two self-consistent total energies, with and without the hole (ΔSCF). The hole is spherical and has no spin, and the rest of the core is frozen. The runs have no spin. The electron leaves the slab. Our own classical correction turns the thin slab, with a hole in every cell, into a thick solid with one hole. It treats the hole as a charge in a layered dielectric (after Komsa and Pasquarello, Phys. Rev. Lett. 110, 095505, 2013), whose permittivity is the slab's own answer to a field in r²SCAN. With a hole the bands' fillings are held, with few or no empty bands, so VASP's warnings of too few bands and of their order are expected. The energy is minimised until a step gains under 3 meV, or for at most 16 steps (twice, if those still gain over 30), in PBEsol from the ground state's orbitals, and then in each other functional from the last one's. That aims at the state which grows out of the ground state, though where the hole pulls an empty level down, electrons can drift into it. Charges are Bader's, from critic2, and count the hole's own. They're only a rough guide to a shift, since a hole makes its atom's basin swell, and the border between two atoms of one element moves easily. So a species' gain of Bader electrons overstates what the hole draws from the slab, most of all where its atom is bonded to the surface. A bond here is a distance within about 0.4 Å of the sum of two covalent radii.", "scale": "The calculation gives only differences, so each functional is made to match one measured line of each element, which no shift depends on: O 1s at 539.9 eV in H2O gas (as given by Ozaki et al., 2016); S 2p3/2 at 170.2 eV in H2S gas (as given by Jolly, 1980); C 1s at 290.84 eV in CH4 gas (as given by Wang and Chong, 2025).", "known_errors": "Our lab check was on OH, water and small molecules on oxides, half of them on TiO₂. r²SCAN missed 14 measured shifts between two lines of one element in one sample by 0.30 eV on average, or 11% of their mean size (HSE06 by 0.31 eV and PBEsol by 0.29 eV), and by 1.1 at most, and had the right sign in 14 of the 14 of 0.2 eV or more. It missed 4 distances between lines of unlike elements by 0.34 eV on average, or 0.16% (HSE06 by 0.26 eV and PBEsol by 0.53 eV), and by 0.5 at most. That met our own marks. It had no case like this one, with such a species on this sort of substrate, so these values' errors may be larger. On the molecules by which we chose the PAW files, r²SCAN's shifts differed on average from those of all-electron PySCF, whose whole core relaxes, by 0.03 eV for O (2%; 8 molecules; 0.05 eV in the final-state part alone), 0.29 eV for S (6%; 6 molecules; 0.05 eV in the final-state part alone) and 0.05 eV for C (1%; 10 molecules; 0.03 eV in the final-state part alone). In tests on a few insulators and semiconductors, a line moved by 0.03 eV on average and 0.16 at most with the holes twice as far apart, at the same coverage (21 holes, in PBEsol); by 0.03 eV on average and 0.10 at most with a thicker slab (9 holes, in PBEsol); by 0.01 eV on average and 0.08 at most with a finer k-mesh (15 holes, in PBEsol); by 0.03 eV on average and 0.13 at most with a cutoff of 600 eV and exact projectors (9 holes, in r²SCAN). Between our thin slabs of one compound, the distance of the substrate's own lines from each other varies by up to about 0.4 eV (0.7 in SrTiO₃). No shift of a surface species from a free molecule was checked against measurements, and such a one also has the error of the face's vacuum level. The lines are for this coverage, and include the field of the species in the other cells. In three PBEsol tests outside metals, a quarter of the coverage moved a line by 0.14 to 0.37 eV, or 14 to 27% of the species' change to the vacuum level. A line also depends on its structure: bonds 0.02 Å shorter moved one molecule's Hf 4f by 0.22 eV.", "not_calculated": "La's line, which charge transfer splits in two.", "substrate": {"about": "Its own lines are of a hole on one atom near the clean slab's middle, which is only 6 Å under its outermost atoms, moved by their initial-state shifts to the mean of that element's atoms there.", "doubt": "The energy of the hole in O was slow to settle, so such a line, and the shifts from it, are less sure.", "binding_energy_eV": {"O 1s": {"r²SCAN": 532.08, "HSE06": 532.0, "PBEsol": 532.34}}, "standard_deviation_of_those_atoms'_levels_in_r²SCAN_eV": {"O": 0.11}, "electronic_permittivity_in_the_slab's_middle_in_r²SCAN": 4.2, "change_of_the_vacuum_level_from_the_clean_face's_in_r²SCAN_eV": 0.13}, "lines": [{"line": "O 1s", "atom": "O1", "which_is": "O in CH3O3S, bonded to S, and to 2 La of the surface", "atoms_like_it_with_itself": 1, "bond_lengths_ang": {"S": [1.49], "surface La": [2.7, 2.73]}, "hydrogen_bonds": ["accepted from O, 2.20 Å from the H"], "height_over_the_clean_face's_outermost_heavy_atom_ang": 0.1, "doubt": "Its energy was slow to settle, as La₂O₃'s is without a hole too, and so is a little less sure.", "binding_energy_eV": {"r²SCAN": 536.13, "HSE06": 536.13, "PBEsol": 536.12}, "shifts": [{"from": "the substrate's own line", "eV": {"r²SCAN": 4.05, "HSE06": 4.13, "PBEsol": 3.78}, "initial-state_part_in_r²SCAN_eV": 2.6, "final-state_part_in_r²SCAN_eV": 1.45}, {"from": "free MeSO3H's O bonded to S", "eV": {"r²SCAN": -2.31, "HSE06": -2.32, "PBEsol": -2.4}, "initial-state_part_in_r²SCAN_eV": -0.62, "final-state_part_in_r²SCAN_eV": -1.69}], "in_r²SCAN": {"bader_charge_without_and_with_the_hole_e": [-1.41, -0.81], "species'_gain_of_bader_electrons_with_the_hole": 0.13, "correction_for_the_hole's_images_already_included_eV": 3.18}}, {"line": "S 2p3/2", "atom": "S2", "which_is": "S in CH3O3S, bonded to 3 O and C", "atoms_like_it_with_itself": 1, "bond_lengths_ang": {"O": [1.45, 1.47, 1.49], "C": [1.77]}, "height_over_the_clean_face's_outermost_heavy_atom_ang": 1.3, "doubt": "Its energy was slow to settle, as La₂O₃'s is without a hole too, and so is a little less sure.", "binding_energy_eV": {"r²SCAN": 172.56, "HSE06": 172.77, "PBEsol": 172.18}, "shifts": [{"from": "free MeSO3H's S bonded to 3 O and C", "eV": {"r²SCAN": -2.3, "HSE06": -2.31, "PBEsol": -2.37}, "initial-state_part_in_r²SCAN_eV": -0.91, "final-state_part_in_r²SCAN_eV": -1.39}], "in_r²SCAN": {"bader_charge_without_and_with_the_hole_e": [3.25, 2.4], "species'_gain_of_bader_electrons_with_the_hole": 0.12, "correction_for_the_hole's_images_already_included_eV": 3.29}}, {"line": "C 1s", "atom": "C3", "which_is": "C in CH3O3S, bonded to 3 H and S", "atoms_like_it_with_itself": 1, "bond_lengths_ang": {"H": [1.09, 1.09, 1.09], "S": [1.77]}, "height_over_the_clean_face's_outermost_heavy_atom_ang": 2.6, "doubt": "Its energy was slow to settle, as La₂O₃'s is without a hole too, and so is a little less sure.", "binding_energy_eV": {"r²SCAN": 290.23, "HSE06": 290.32, "PBEsol": 290.14}, "shifts": [{"from": "free MeSO3H's C bonded to 3 H and S", "eV": {"r²SCAN": -1.9, "HSE06": -1.89, "PBEsol": -1.96}, "initial-state_part_in_r²SCAN_eV": -0.79, "final-state_part_in_r²SCAN_eV": -1.11}], "in_r²SCAN": {"bader_charge_without_and_with_the_hole_e": [-0.21, -1.2], "species'_gain_of_bader_electrons_with_the_hole": 0.09, "correction_for_the_hole's_images_already_included_eV": 3.47}}, {"line": "O 1s", "atom": "O4", "which_is": "O in CH3O3S, bonded to S, and to La of the surface", "atoms_like_it_with_itself": 1, "bond_lengths_ang": {"S": [1.47], "surface La": [2.92]}, "hydrogen_bonds": ["accepted from O, 2.04 Å from the H"], "height_over_the_clean_face's_outermost_heavy_atom_ang": 1.1, "doubt": "Its energy was slow to settle, as La₂O₃'s is without a hole too, and so is a little less sure.", "binding_energy_eV": {"r²SCAN": 536.13, "HSE06": 536.13, "PBEsol": 536.13}, "shifts": [{"from": "the substrate's own line", "eV": {"r²SCAN": 4.05, "HSE06": 4.13, "PBEsol": 3.79}, "initial-state_part_in_r²SCAN_eV": 2.43, "final-state_part_in_r²SCAN_eV": 1.62}, {"from": "free MeSO3H's O bonded to S", "eV": {"r²SCAN": -2.31, "HSE06": -2.31, "PBEsol": -2.39}, "initial-state_part_in_r²SCAN_eV": -0.79, "final-state_part_in_r²SCAN_eV": -1.52}], "in_r²SCAN": {"bader_charge_without_and_with_the_hole_e": [-1.38, -0.77], "species'_gain_of_bader_electrons_with_the_hole": 0.12, "correction_for_the_hole's_images_already_included_eV": 3.25}}, {"line": "O 1s", "atom": "O5", "which_is": "O in CH3O3S, bonded to S", "atoms_like_it_with_itself": 1, "bond_lengths_ang": {"S": [1.45]}, "hydrogen_bonds": ["accepted from O, 2.12 Å from the H"], "height_over_the_clean_face's_outermost_heavy_atom_ang": 1.8, "doubt": "Its energy was slow to settle, as La₂O₃'s is without a hole too, and so is a little less sure.", "binding_energy_eV": {"r²SCAN": 536.11, "HSE06": 536.11, "PBEsol": 536.11}, "shifts": [{"from": "the substrate's own line", "eV": {"r²SCAN": 4.02, "HSE06": 4.11, "PBEsol": 3.77}, "initial-state_part_in_r²SCAN_eV": 2.29, "final-state_part_in_r²SCAN_eV": 1.73}, {"from": "free MeSO3H's O bonded to S", "eV": {"r²SCAN": -2.33, "HSE06": -2.34, "PBEsol": -2.41}, "initial-state_part_in_r²SCAN_eV": -0.93, "final-state_part_in_r²SCAN_eV": -1.4}], "in_r²SCAN": {"bader_charge_without_and_with_the_hole_e": [-1.36, -0.76], "species'_gain_of_bader_electrons_with_the_hole": 0.12, "correction_for_the_hole's_images_already_included_eV": 3.31}}], "agreement_of_the_functionals": {"shifts_whose_sign_they_agree_on": 8, "shifts_whose_sign_they_disagree_on": 0, "their_mean_span": "0.18 eV, or 6% of the shifts' mean size"}, "clean_face's_top_atoms'_binding_energies_in_r²SCAN_eV": ["O bonded to H and 2 La, 0.0 Å deep: 534.17", "O bonded to H and 3 La, 0.3 Å deep: 534.66", "O bonded to 4 La, 2.4 Å deep: 532.16", "O bonded to 6 La, 3.3 Å deep: 531.82", "O bonded to 5 La, 3.2 Å deep: 531.90"], "structure": {"about": "In Å, with z along the outward normal. The atoms with lines are numbered, and the rest of the species and the slab's nearest atoms follow.", "cell_ang": [[11.786, 0.0, 0.0], [-5.893, 10.207, 0.0], [0.0, 0.0, 26.0]], "atoms": ["O1 0.00 0.00 0.00", "S2 -0.83 0.30 1.19", "C3 0.33 0.72 2.46", "O4 -1.65 1.50 0.97", "O5 -1.57 -0.86 1.64", "H 0.94 -0.15 2.67", "H -0.23 1.02 3.35", "H 0.95 1.54 2.11", "H -0.39 2.69 -0.12", "H -2.80 -0.67 -0.07", "H 2.15 -0.31 0.33", "H -2.40 3.72 0.54", "H -2.40 -2.97 0.49", "La -0.71 -1.87 -1.82", "La 1.42 1.18 -2.02", "O -0.14 2.81 -1.04", "O 2.85 0.03 -0.24", "La -2.42 1.78 -1.83", "O -2.80 -0.50 -1.02", "O -2.58 4.02 -0.36", "H 1.30 -2.81 0.55", "H 3.11 2.26 -0.13", "O 1.35 -1.16 -2.67", "O 1.37 -2.92 -0.41", "O -2.49 -3.26 -0.43", "O -0.85 0.60 -3.22"]}, "run_times": ["the ground state of a slab in VASP, in PBEsol and then r²SCAN and then HSE06, with its answer to a field (114 atoms): 5,108 s on 16 vCPUs (AMD EPYC).", "a core hole of a slab in VASP, in PBEsol and then r²SCAN and then HSE06, 5 runs (114 atoms): 1,696 to 3,342 s each on 16 vCPUs (AMD EPYC)."]}